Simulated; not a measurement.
{"formula": "Y2IrO6", "space_group": "P2_1/c", "property": "magnetic ordering temperature, exchange couplings and magnons", "method": {"name": "r²SCAN linear response, with a classical Monte Carlo", "program": "The DFT code and UppASD 6.0.2"}, "notes": ["The spins are turned slightly, with all the electrons free to relax, and the energy is mapped on E = −Σ J e·e over pairs of unit vectors, so a positive J favours parallel spins.", "The magnons are from linear spin-wave theory without anisotropy.", "The Curie–Weiss temperature is much rougher than an ordering temperature, and can have the wrong sign where couplings compete.", "A coupling's neighbours are the number of such pairs that an atom of its first site has, on average.", "With the same couplings, quantum spins S would have mean-field and Curie–Weiss temperatures (S + 1)/S times as large as these classical ones.", "An element's sites are numbered as they come in the structure.", "The values leave out spin–orbit coupling.", "The remaining notes are on the crystal's structure and ground state.", "The magnetic orders were compared without spin–orbit coupling, which is strong on Ir, and can change which is lowest.", "r²SCAN can choose the wrong magnetic order, or give one to a crystal that really has none."], "caution": "Some of these results are doubtful; see the notes after them.", "values": {"neel_temperature_K": 40, "mean_field_temperature_K": 64, "curie_weiss_temperature_K": -117, "model_keeps_the_order": true, "magnon_bandwidth_meV": 17, "fastest_magnon_speed_km_per_s": 9.9, "slowest_magnon_speed_km_per_s": 1.3, "mean_spins_with_what_they_induce_μB": {"Ir": 2.9}, "chief_couplings": [{"pair": "Ir–Ir", "distance_Å": 5.3, "neighbours": 4, "spins": "opposed", "J_meV": -3.77}, {"pair": "Ir–Ir", "distance_Å": 5.3, "neighbours": 2, "spins": "parallel", "J_meV": -2.83}, {"pair": "Ir–Ir", "distance_Å": 5.65, "neighbours": 4, "spins": "opposed", "J_meV": -2.07}, {"pair": "Ir–Ir", "distance_Å": 5.82, "neighbours": 2, "spins": "parallel", "J_meV": -0.88}]}, "structure": {"cell": {"a": 5.304, "b": 5.824, "c": 8.869, "beta": 121.13}, "sites": [["Y", "4e", 0.2963, 0.0884, 0.7573], ["Ir", "2a", 0, 0, 0], ["O", "4e", 0.0809, 0.0678, 0.2321], ["O", "4e", 0.2326, 0.7229, 0.0841], ["O", "4e", 0.3506, 0.1664, 0.0524]], "relaxed_in": "r²SCAN", "starting_structure": "a calculated one from the Alexandria database"}, "ground_state": {"method": "r²SCAN", "program": "dft", "energy_above_hull_meV_per_atom": 38, "magnetic_order": "antiferromagnetic"}, "notes_on_the_results": {"notes": ["In this calculation it is an insulator. The moments on O1 (0.20 μB), O2 (0.20 μB) and O3 (0.19 μB) count as induced, and not as spins. Induced moments are by Hirshfeld's partitioning.", "All of one atom's couplings add up to: Ir +16.6 meV. In such a sum each counts as positive where it favours this order. The model fades them out between 7 and 14 Å, and each sum is of the faded ones, though the chief couplings are given whole. In the model, parallel spins lie 24 meV per spin above this order, with the structure held.", "In the model this order is stable against every small turn, so no spiral, canting or other order lies lower.", "Couplings that oppose this order cancel 31% of those that favour it. The Monte Carlo's figure is sensitive to errors in that share.", "The response is on a k-mesh of 126 points, with a smearing of 0.05 eV.", "Moments on 4d and 5d elements, here Ir, often shrink when they're turned far, which this model leaves out.", "The remaining notes are on the crystal's structure and ground state.", "Without a U, the gap in r²SCAN of a compound with moments on an open d shell can be several times too narrow."]}, "run_times": {"this_property": ["r²SCAN single point (18 atoms, 60 k-points, spin-polarised, light settings): 7 s on 16 vCPUs (AMD EPYC).", "r²SCAN single point with exchange couplings (18 atoms, 126 k-points, spin-polarised): 3.8 min on 16 vCPUs (Intel Xeon).", "UppASD, classical Heisenberg Monte Carlo temperature scan with the model's ground state and spin waves (2 spins and 98 couplings per cell, supercells of some thousands of spins): 91 s on 2 vCPUs (AMD EPYC).", "Together these used 66 vCPU-minutes."]}}